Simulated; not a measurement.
{"formula": "Ge2Ta2O8(SO4)", "space_group": "Cc", "property": "electric field gradients and quadrupole couplings", "method": {"name": "r²SCAN", "program": "dft", "known_error": "In our tests on 74 crystals, 83 quadrupole couplings of various elements lay typically 10% from the measured ones, and within 25% four times in five, though small ones can be far off."}, "notes": ["The gradients are for atoms at rest. Vzz is the tensor's principal value of largest size. A coupling is the size of eQVzz/h, for the isotope's tabulated quadrupole moment Q (Stone, IAEA, INDC(NDS)-0833, 2021). A site's number counts its element's sites in the structure's order.", "Spin–orbit coupling is left out, which can move the gradients at and beside Ta. In our tests it moved some heavy elements' by next to nothing, and Bi's in Bi₂Se₃ by over half.", "The remaining notes are on the crystal's structure and ground state.", "In a wide-gap oxide of Ti, V, Nb, Ta, Mo or W, the gap in r²SCAN is typically 0 to 15% below the measured edge of absorption, by our tests.", "With spin–orbit coupling a gap in r²SCAN is usually too narrow, so it needn't be nearer the real one than the gap without."], "caution": "The crystal's structure or ground state is in some doubt; see the notes after the results.", "structure": {"cell": {"a": 15.599, "b": 8.957, "c": 9.35, "beta": 126.04}, "sites": [["Ge", "4a", 0, 0.0316, 0], ["Ge", "4a", 0.1438, 0.3919, 0.517], ["Ta", "4a", 0.1202, 0.2514, 0.841], ["Ta", "4a", 0.3889, 0.2609, 0.6722], ["S", "4a", 0.3609, 0.1065, 0.0084], ["O", "4a", 0.0221, 0.3272, 0.3392], ["O", "4a", 0.0769, 0.0875, 0.6758], ["O", "4a", 0.0759, 0.14, 0.963], ["O", "4a", 0.1537, 0.3694, 0.7096], ["O", "4a", 0.1509, 0.4189, 0.9887], ["O", "4a", 0.2383, 0.2861, 0.5216], ["O", "4a", 0.2721, 0.1789, 1.0027], ["O", "4a", 0.3541, 0.0544, 0.5296], ["O", "4a", 0.3494, 0.1347, 0.8448], ["O", "4a", 0.4093, 0.428, 0.8103], ["O", "4a", 0.4223, 0.3532, 0.5327], ["O", "4a", 0.4591, 0.1689, 0.1651]], "relaxed_in": "r²SCAN", "starting_structure": "a guess, made by putting other elements into another crystal's structure, and relaxing or resizing it with learned potentials"}, "values": {"sites": {"Ge1": {"Vzz_1e21_V_per_m2": -4.01, "asymmetry": 0.48, "isotope": "73Ge", "quadrupole_coupling_size_MHz": 19.0, "highest_NQR_line_MHz": 3.11}, "Ge2": {"Vzz_1e21_V_per_m2": 2.13, "asymmetry": 0.39, "isotope": "73Ge", "quadrupole_coupling_size_MHz": 10.1, "highest_NQR_line_MHz": 1.66}, "Ta1": {"Vzz_1e21_V_per_m2": 60.5, "asymmetry": 0.1, "isotope": "181Ta", "quadrupole_coupling_size_MHz": 4639, "highest_NQR_line_MHz": 993}, "Ta2": {"Vzz_1e21_V_per_m2": -47.4, "asymmetry": 0.33, "isotope": "181Ta", "quadrupole_coupling_size_MHz": 3636, "highest_NQR_line_MHz": 770}, "S": {"Vzz_1e21_V_per_m2": -2.04, "asymmetry": 0.57, "isotope": "33S", "quadrupole_coupling_size_MHz": 3.43, "highest_NQR_line_MHz": 1.81}, "O1": {"Vzz_1e21_V_per_m2": 8.59, "asymmetry": 0.11, "Vzz_axis": "along its bonds to Ge and Ta", "isotope": "17O", "quadrupole_coupling_size_MHz": 5.32, "highest_NQR_line_MHz": 1.59}, "O2": {"Vzz_1e21_V_per_m2": 9.55, "asymmetry": 0.33, "Vzz_axis": "towards a neighbouring Ge", "isotope": "17O", "quadrupole_coupling_size_MHz": 5.91, "highest_NQR_line_MHz": 1.74}, "O3": {"Vzz_1e21_V_per_m2": 9.27, "asymmetry": 0.36, "Vzz_axis": "towards a neighbouring Ge", "isotope": "17O", "quadrupole_coupling_size_MHz": 5.74, "highest_NQR_line_MHz": 1.68}, "O4": {"Vzz_1e21_V_per_m2": 8.46, "asymmetry": 0.4, "Vzz_axis": "towards a neighbouring Ge", "isotope": "17O", "quadrupole_coupling_size_MHz": 5.24, "highest_NQR_line_MHz": 1.53}, "O5": {"Vzz_1e21_V_per_m2": 8.63, "asymmetry": 0.46, "Vzz_axis": "towards a neighbouring Ge", "isotope": "17O", "quadrupole_coupling_size_MHz": 5.34, "highest_NQR_line_MHz": 1.54}, "O6": {"Vzz_1e21_V_per_m2": 9.21, "asymmetry": 0.17, "Vzz_axis": "towards a neighbouring Ge", "isotope": "17O", "quadrupole_coupling_size_MHz": 5.7, "highest_NQR_line_MHz": 1.7}, "O7": {"Vzz_1e21_V_per_m2": 15.2, "asymmetry": 0.12, "Vzz_axis": "towards a neighbouring S", "isotope": "17O", "quadrupole_coupling_size_MHz": 9.43, "highest_NQR_line_MHz": 2.82}, "O8": {"Vzz_1e21_V_per_m2": 14.9, "asymmetry": 0.07, "Vzz_axis": "towards a neighbouring S", "isotope": "17O", "quadrupole_coupling_size_MHz": 9.21, "highest_NQR_line_MHz": 2.76}, "O9": {"Vzz_1e21_V_per_m2": 14.6, "asymmetry": 0.04, "Vzz_axis": "towards a neighbouring S", "isotope": "17O", "quadrupole_coupling_size_MHz": 9.04, "highest_NQR_line_MHz": 2.71}, "O10": {"Vzz_1e21_V_per_m2": 8.73, "asymmetry": 0.05, "Vzz_axis": "towards a neighbouring Ge", "isotope": "17O", "quadrupole_coupling_size_MHz": 5.4, "highest_NQR_line_MHz": 1.62}, "O11": {"Vzz_1e21_V_per_m2": 9.12, "asymmetry": 0.18, "Vzz_axis": "towards a neighbouring Ge", "isotope": "17O", "quadrupole_coupling_size_MHz": 5.64, "highest_NQR_line_MHz": 1.68}, "O12": {"Vzz_1e21_V_per_m2": 15.5, "asymmetry": 0.03, "Vzz_axis": "towards a neighbouring S", "isotope": "17O", "quadrupole_coupling_size_MHz": 9.58, "highest_NQR_line_MHz": 2.87}}}, "ground_state": {"method": "r²SCAN", "program": "dft", "energy_above_hull_meV_per_atom": 5, "magnetic_order": "none"}, "notes_on_the_results": {"notes": ["By Löwdin's projections, O12's p orbital along the axis of Vzz holds 1.44 electrons, and the two across it 1.79 each on average; O7's p orbital along the axis of Vzz holds 1.43 electrons, and the two across it 1.78 each on average; O8's p orbital along the axis of Vzz holds 1.45 electrons, and the two across it 1.78 each on average. These counts move charge from anions to cations, so they compare only between sites with like neighbours, and to about 0.03 electron. In our tests such counts followed large changes of a gradient, but not always those of about 10%.", "The remaining notes are on the crystal's structure and ground state.", "The ground state's band edges weren't searched for again with spin–orbit coupling, so its gap with that may be too wide."]}, "run_times": {"this_property": ["r²SCAN single point with electric field gradients (34 atoms, 72 k-points): 21 s on 16 vCPUs (AMD EPYC).", "r²SCAN single point (34 atoms, 72 k-points): 34 s on 16 vCPUs (AMD EPYC).", "Together these used 15 vCPU-minutes."]}}